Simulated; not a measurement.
{"formula": "Ag3SeF8", "space_group": "C222", "property": "phonon spectrum", "method": {"name": "harmonic phonons by finite displacements in r²SCAN", "program": "Our DFT code for the forces and phonopy 4.13 for the interpolation, with our own scripts for the force constants and sums", "known_error": "In our tests of r²SCAN, 11 of 136 crystals with a measured structure had an imaginary mode, and in 7 crystals whose lowest mode was at 20i to 73i cm⁻¹, VASP's lay within 9 cm⁻¹ of it."}, "notes": ["The force constants are from frozen waves at 6 distinct wavevectors, on a superlattice that is at least 11 Å across.", "The electrons are smeared by 0.15 eV, which weakens any anomaly that comes from the Fermi surface.", "The zone's boundary is listed only where a wave doubles the cell.", "The k-points can move a metal's low modes far: in our tests a denser mesh raised one by half in one metal, and made a large imaginary one real in another.", "The spectrum is that of this magnetic state, and weak moments that the real metal lacks could hide an instability.", "The dispersion's lines are in the reciprocal axes of the conventional cell, and run from Γ up to the wave that doubles the primitive cell. A point with * is interpolated, which is least sure for the lowest branches, and can make a real mode imaginary.", "A negative frequency is an imaginary one.", "Wavevectors q are in the reciprocal axes of the conventional cell. After ≡ comes the shortest equivalent one.", "The remaining notes are on the crystal's structure and ground state.", "Without a U, r²SCAN can turn an insulating oxide or halide with moments into a metal.", "r²SCAN can give a metal moments that are too large, or that the real one lacks, and can choose the wrong order."], "caution": "Some of these results are doubtful; see the notes after them.", "structure": {"cell": {"a": 5.577, "b": 10.938, "c": 6.91}, "sites": [["Ag", "2a", 0, 0, 0], ["Ag", "4k", 0.25, 0.25, 0.7607], ["Se", "2d", 0, 0, 0.5], ["F", "4g", 0, 0.1954, 0], ["F", "4h", 0, 0.1817, 0.5], ["F", "8l", 0.2373, 0.0118, 0.7028]], "relaxed_in": "r²SCAN", "starting_structure": "a calculated one from the Alexandria database"}, "values": {"has_imaginary_modes": true, "most_imaginary_frequency_cm-1": -166, "most_imaginary_at": "q = (0, 0, 1/2)", "highest_frequency_cm-1": 508, "optical_frequencies_at_gamma_cm-1": [-109, -108, 34, 46, 56, 65, 67, 80, 83, 98, 98, 105, 127, 135, 140, 146, 153, 155, 156, 208, 212, 229, 246, 249, 293, 304, 315, 354, 359, 374, 385, 393, 507], "frequencies_at_zone_boundary_cm-1": {"q = (0, 0, 1/2)": [-166, -118, -54, 7, 23, 34, 49, 56, 59, 71, 85, 99, 103, 106, 108, 112, 129, 146, 148, 153, 153, 165, 195, 224, 249, 249, 269, 274, 283, 319, 354, 359, 377, 381, 382, 507], "q = (1, 0, 1/2) ≡ (0, 1, 1/2)": [-163, -131, 26, 27, 33, 40, 47, 55, 59, 74, 79, 92, 93, 106, 117, 123, 141, 142, 146, 154, 160, 162, 195, 228, 246, 261, 261, 269, 277, 355, 356, 360, 379, 380, 381, 507], "q = (1/2, 1/2, 1/2)": [-152, -106, -60, 12, 34, 37, 39, 60, 64, 74, 80, 92, 96, 104, 112, 121, 130, 145, 146, 158, 160, 164, 186, 209, 217, 230, 252, 296, 300, 327, 344, 347, 360, 399, 427, 504], "q = (1/2, 1/2, 0)": [-129, -78, 24, 30, 34, 42, 45, 48, 56, 76, 81, 90, 105, 107, 111, 121, 123, 127, 146, 152, 156, 168, 204, 227, 230, 254, 254, 270, 272, 333, 348, 359, 360, 389, 441, 504], "q = (1, 0, 0) ≡ (0, 1, 0)": [-107, -92, -18, 33, 35, 41, 50, 55, 59, 70, 73, 74, 94, 98, 98, 124, 129, 134, 152, 154, 156, 169, 211, 218, 238, 240, 241, 293, 301, 343, 355, 365, 374, 386, 391, 507]}, "dispersion_cm-1": {"(ζ, 0, 0)": {"ζ = 0": [-109, -108, 0, 0, 0, 34, 46, 56, 65, 67, 80, 83, 98, 98, 105, 127, 135, 140, 146, 153, 155, 156, 208, 212, 229, 246, 249, 293, 304, 315, 354, 359, 374, 385, 393, 507], "ζ = 5/12*": [-126, -83, 13, 24, 42, 43, 50, 55, 60, 64, 80, 96, 97, 113, 114, 116, 125, 136, 137, 156, 156, 165, 204, 228, 232, 245, 252, 270, 281, 330, 348, 355, 363, 390, 435, 506], "ζ = 1/2*": [-126, -81, 15, 27, 43, 47, 50, 54, 57, 68, 74, 97, 97, 111, 116, 118, 123, 132, 139, 156, 156, 167, 204, 228, 231, 251, 255, 269, 273, 334, 347, 355, 363, 389, 441, 504], "ζ = 1": [-107, -92, -18, 33, 35, 41, 50, 55, 59, 70, 73, 74, 94, 98, 98, 124, 129, 134, 152, 154, 156, 169, 211, 218, 238, 240, 241, 293, 301, 343, 355, 365, 374, 386, 391, 507]}, "(0, ζ, 0)": {"ζ = 0": [-109, -108, 0, 0, 0, 34, 46, 56, 65, 67, 80, 83, 98, 98, 105, 127, 135, 140, 146, 153, 155, 156, 208, 212, 229, 246, 249, 293, 304, 315, 354, 359, 374, 385, 393, 507], "ζ = 1/2*": [-108, -98, -13, 19, 31, 43, 50, 55, 57, 67, 70, 78, 95, 98, 102, 125, 137, 139, 144, 153, 157, 162, 212, 213, 231, 245, 245, 293, 302, 329, 349, 368, 374, 385, 392, 507], "ζ = 1": [-107, -92, -18, 33, 35, 41, 50, 55, 59, 70, 73, 74, 94, 98, 98, 124, 129, 134, 152, 154, 156, 169, 211, 218, 238, 240, 241, 293, 301, 343, 355, 365, 374, 386, 391, 507]}, "(0, 0, ζ)": {"ζ = 0": [-109, -108, 0, 0, 0, 34, 46, 56, 65, 67, 80, 83, 98, 98, 105, 127, 135, 140, 146, 153, 155, 156, 208, 212, 229, 246, 249, 293, 304, 315, 354, 359, 374, 385, 393, 507], "ζ = 1/4*": [-143, -114, 9, 16, 28, 36, 41, 45, 62, 65, 79, 99, 101, 102, 113, 121, 124, 142, 147, 152, 155, 161, 200, 227, 228, 240, 264, 289, 292, 318, 354, 359, 375, 383, 387, 507], "ζ = 1/2": [-166, -118, -54, 7, 23, 34, 49, 56, 59, 71, 85, 99, 103, 106, 108, 112, 129, 146, 148, 153, 153, 165, 195, 224, 249, 249, 269, 274, 283, 319, 354, 359, 377, 381, 382, 507]}}, "density_of_states": {"bin_width_cm-1": 40, "percent_of_modes": [9, 14, 13, 15, 5, 8, 6, 4, 7, 8, 2, 0, 3], "percent_imaginary": 6.9}, "mean_frequency_cm-1": null, "zero_point_energy_meV_per_atom": null, "vibrational_entropy_J_per_K_mol_atoms": null, "isochoric_heat_capacity_J_per_K_mol_atoms": null}, "ground_state": {"method": "r²SCAN", "program": "our DFT code", "energy_above_hull_meV_per_atom": 112, "magnetic_order": "antiferromagnetic", "kind_of_order_is_decided_in_this_method": false}, "notes_on_the_results": {"notes": ["The imaginary modes weren't calculated again with more k-points, although too few can make one where the bands are steep.", "There are imaginary modes at 6 of the 6 wavevectors that were calculated. The lowest calculated mode is 166i cm⁻¹ at q = (0, 0, 1/2). It has 99% of its kinetic energy on F, and moves the atoms mostly along c. F moves furthest. So in r²SCAN the crystal would distort at 0 K, but that functional can invent such a mode in a magnetic metal. In our test it gave a stable ferromagnet (hcp Co) a mode of about 250i cm⁻¹ in two codes, where PBEsol has a real one at 266 cm⁻¹.", "The sums over the modes don't count as values, since they need every mode to be real. With every imaginary mode, which is 6.8% of all, taken as a real one of the same size, the sums over the zone give a mean frequency of 181 cm⁻¹, a zero-point energy of 33.7 meV per atom, and at 298 K an entropy of 36.6 and a heat capacity of 22.9 J/(K·mol of atoms). The lowest gap in the spectrum runs from 169 to 185 cm⁻¹.", "It's calculated as a metal, without LO–TO splitting, so if the real crystal has a gap, the top of each band of modes may be too low.", "The forces are those of its calculated antiferromagnetic order at 0 K.", "The remaining notes are on the crystal's structure and ground state.", "The magnetic order is undecided, since the lowest states are too close to rank with confidence.", "The ground state's Fermi level lies about 0.2 eV below a gap of about 2.8 eV, with 2 holes between them for every 24 atoms."]}, "run_times": {"this_property": ["Our DFT code, r²SCAN single point, 92 runs (spin-polarised): from 68 s (24 atoms, 192 k-points) to 9.9 min (48 atoms, 96 k-points) on 16 vCPUs (Intel Xeon), summing to 6.5 h.", "phonopy, phonon spectrum and thermal properties from given force constants (12 atoms): 3 s on 4 vCPUs (Intel Xeon).", "phonopy, phonon density of states from given force constants (12 atoms): 2 s on 4 vCPUs (Intel Xeon).", "phonopy, phonon dispersion from given force constants (12 atoms): 1 s on 4 vCPUs (Intel Xeon).", "Together these used 104 vCPU-hours."]}}